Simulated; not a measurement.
{"formula": "TlOCl", "space_group": "Pmmn", "property": "spin–orbit splittings at the band edges", "method": {"name": "r²SCAN with spin–orbit coupling", "program": "dft", "known_error": "In our tests on 11 semiconductors with no atom heavier than tellurium, r²SCAN's split-off energies were typically 5% under the measured ones (in Carrier and Wei, arXiv:cond-mat/0403409), while its gaps are usually too narrow, and its spin splittings have had only one test against measurement (Sakano et al., arXiv:1205.3005)."}, "notes": ["The bands, and so the gap, were made self-consistent with spin–orbit coupling, with no atom moved.", "The crystal has an inversion, which with time reversal keeps every level twofold, so no band's spins are split.", "Coordinates of k are in the reciprocal axes of the conventional cell."], "caution": "The crystal's structure or ground state is in some doubt; see the notes after the results.", "structure": {"origin_choice": 2, "cell": {"a": 3.683, "b": 4.201, "c": 8.101}, "sites": [["Tl", "2a", 0.25, 0.25, 0.1316], ["Cl", "2b", 0.25, 0.75, 0.6414], ["O", "2b", 0.25, 0.75, 0.0454]], "relaxed_in": "r²SCAN+rVV10", "starting_structure": "a calculated one, made by putting other elements into a structure from the Materials Project or the Crystallography Open Database and relaxing it with the learned potential PET-OMat"}, "values": {"r²SCAN_gap_without_the_coupling_eV": 1.1, "r²SCAN_gap_with_the_coupling_eV": 1.11, "valence_top_at": "zone-boundary point k = (0.5, 0.5, 0)", "conduction_bottom_at": "Γ", "valence_spin_splitting_meV": 0, "valence_spin_splitting_coefficient_α_eV_Å": 0, "conduction_spin_splitting_meV": 0, "conduction_spin_splitting_coefficient_α_eV_Å": 0}, "ground_state": {"method": "r²SCAN+rVV10", "program": "dft", "energy_above_hull_meV_per_atom": 0, "magnetic_order": "none"}, "notes_on_the_results": {"notes": ["Without the coupling, neither edge is a threefold level that lies clear of the other bands, so no split-off energy is given.", "The remaining notes are on the crystal's structure and ground state.", "Learned potentials relaxed some other structures of this formula and put them higher, and DFT didn't calculate them, so one may still be lower.", "At its size, the gap in r²SCAN+rVV10 is typically 20 to 40% too narrow, by our tests, and can be under half the real one."]}, "run_times": {"this_property": ["r²SCAN single point, 2 runs (6 atoms): 6 s (72 k-points) and 8 s (320 k-points) on 4 vCPUs.", "r²SCAN single point with band energies, 2 runs (6 atoms, 72 k-points): 5 s (bands at 15 k-points) and 11 s (bands at 121 k-points) on 4 vCPUs.", "r²SCAN+SOC single point with band energies (6 atoms, 72 k-points, with a search for the band edges over many further k-points): 6 s on 16 vCPUs (AMD EPYC).", "Together these used 3.6 vCPU-minutes."]}}